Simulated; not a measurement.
{"formula": "NiSnP", "space_group": "P2_1/c", "property": "plasma frequency and Fermi velocity", "method": {"name": "r²SCAN", "program": "The DFT code and BoltzTraP2 26.3.1", "known_error": "In our tests on 28 metals, its plasma frequencies missed the measured ones by 13% in the median and were mostly too high, most of all in the magnets Fe and FeSn, at 1.7 and 2.6 times the measured."}, "notes": ["BoltzTraP2 interpolated the bands from 748 irreducible k-points. The sums over the Fermi surface are at 300 K, without spin–orbit coupling. The plasma frequency is Drude's, unscreened. All electrons are taken to have one mean free path λ, which isn't calculated. Correlations that make electrons heavier are left out.", "The remaining notes are on the crystal's structure and ground state.", "r²SCAN puts grey tin, the reference for Sn, about 0.1 eV per atom too far below white tin, the metal (against the real difference in Mehl et al., arXiv:2010.07168). So a metal's formation energy can be about 0.1 eV too high for each Sn atom, as our fit to measured intermetallics also finds, with a wide scatter. That changes its energy above the hull only where elemental Sn is a competing phase."], "values": {"plasma_frequency_eV": 2.08, "rms_fermi_velocity_1e5_m_per_s": 4.31, "resistivity_times_mean_free_path_1e-16_ohm_m2": 53.5, "lowest_plasma_frequency_eV": 1.63, "highest_plasma_frequency_eV": 2.67, "resistivity_times_mean_free_path_along_best_axis_1e-16_ohm_m2": 34.6, "resistivity_times_mean_free_path_along_worst_axis_1e-16_ohm_m2": 78.5}, "structure": {"cell": {"a": 6.101, "b": 6.036, "c": 6.117, "beta": 116.81}, "sites": [["Ni", "4e", 0.1961, 0.0237, 0.2033], ["Sn", "4e", 0.342, 0.6311, 0.1442], ["P", "4e", 0.1499, 0.1394, 0.8377]], "relaxed_in": "r²SCAN", "starting_structure": "a calculated one from the Alexandria database"}, "ground_state": {"method": "r²SCAN", "program": "dft", "energy_above_hull_meV_per_atom": 33, "magnetic_order": "none"}, "notes_on_the_results": {"notes": ["The plasma frequency is 2.67 eV at 13° from c, 1.79 at 13° from the normal to the bc plane and 1.63 along b, with a root mean square of 2.08. On their own k-mesh, these sums have 0.15 states per eV and atom at the Fermi level.", "The resistivity times λ is 34.6 × 10⁻¹⁶ Ω m² at 10° from the normal to the ab plane, 69.5 at 10° from a and 78.5 along b, with a harmonic mean of 53.5."]}, "run_times": {"this_property": ["r²SCAN single point with band energies, 5 runs (12 atoms, 252 k-points): from 15 s (bands at 126 k-points) to 27 s (bands at 748 k-points) on 16 vCPUs (AMD EPYC), summing to 1.7 min.", "BoltzTraP2, band interpolation and Boltzmann transport, 3 runs (12 atoms, 7 bands): from 5 s (126 irreducible k-points) to 7 s (748 irreducible k-points) on 4 vCPUs (AMD EPYC), summing to 18 s.", "Together these used 28 vCPU-minutes."]}}